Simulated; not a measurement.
{"step": "CH3CH* + O* → CH3C* + OH*", "face": "Ir(211)", "about": "Part of a network of reactions for the thermal atomic layer deposition of Ir on itself. The slab was cut from the crystal at rev-vdW-DF2's lattice (a = 3.859 Å), and is 8.5 Å thick, with its lowest 50% of atoms held. It has (111) terraces three atoms wide, between (100) steps. In rev-vdW-DF2's tests of this slab with Cl, CO and an adatom, a finer k-mesh than the energies' moved an energy of adsorption by up to 0.008 eV (0.4%), a wider cell (where the site was the same) by 0.009 eV (0.5%), and more held layers by 0.02 eV (1.2%), where the percentages are of those energies' mean size.", "method": "Plane-wave PAW DFT in our DFT code. rev-vdW-DF2 made the structures and vibrations, from starts that learned potentials proposed, and r²SCAN+rVV10, optB88-vdW and RPBE are single points on those structures. optB88-vdW is close kin to rev-vdW-DF2, so their agreement shows little, and RPBE has no dispersion, so it binds large fragments too weakly. A star marks what is adsorbed. Each fragment is alone in its cell on a clean face, where a film that grows is crowded and rough. Energies are electronic, with no zero-point energy unless they say so. The slab is Ir72, with its lowest 36 atoms held, in a cell of 1.09 nm² by 25 Å, with a dipole correction. Its k-mesh is 2×2 shifted for structures and 3×3 shifted for energies, which are extrapolated from a Gaussian smearing of 0.2 eV. Each energy had a search for lower electronic states. rev-vdW-DF2's also tested for a magnet, and the other methods have spin only where it found one. Wavenumbers are with the slab held still, so by the reduced mass the stretch of a bond to one of its atoms is too low, by up to about half where that atom is much the lighter. Reactants and products are each at their lowest found, and apart, from runs that aren't among those timed here. Atoms count as bonded within 1.22 times the sum of their covalent radii plus 0.1 Å, and hollows of different stacking aren't told apart.", "search": "The learned potential PET-MAD began 18 scans and 40 guesses with the bonds half made, and refined the lowest, which it also tried at 24 other places. Another learned potential climbed from 32 copies of the lowest tops. DFT tried 2 of the lowest paths, and a lower one may exist. Moves between sites and conformers are taken to be faster than the step. One calculator jumped between all these structures, which is the likely cause of any warning on its trajectory's energy.", "known_errors": ["Against 15 barriers of small molecules on Ru, Rh, Ir and NiAl, derived from measurements (three are those of functionals that match molecular beams, one of them RPBE), the mean absolute error was 0.41 eV (46% of the mean size) in rev-vdW-DF2, 0.50 (55%) in r²SCAN+rVV10, 0.35 (39%) in optB88-vdW and 0.16 (18%) in RPBE. On average rev-vdW-DF2 put the 7 from the gas 0.56 eV (77%) too low, the 5 splittings on the surface 0.29 eV (31%) too low and the 3 recombinations 0.28 eV (22%) too high. In rev-vdW-DF2, 29 differences between them of over 0.2 eV (0.87 on average) were 58% off, and 86% had the right sign. So rev-vdW-DF2 missed our pass mark (0.2 eV and 25%, with differences under 50% off and 85% right in sign). RPBE met it. Trends between faces are barely tested. No measured case had a halogen, a precursor or a large ligand, or was on Mo or a silicide.", "A random 162 steps were searched again on PET-MAD alone, about three times as hard and from another seed. In rev-vdW-DF2 its top was over 0.1 eV lower (about 14% of a typical barrier) in 24, and that much higher in 11. Only 10 of the lower ones were converged saddles that lead to the products, and those were at most 0.5 eV lower.", "As a test of the program alone, VASP made r²SCAN+rVV10 single points on the same structures for 1099 steps of smaller fragments without spin. Its barriers differed from our DFT code's by a mean 0.004 eV (0.6% of their mean size), and by at most 0.03."], "outcome": "The top is a saddle that was converged on DFT's forces, with a negative curvature along its mode. DFT relaxations from its two sides gave the structures before and after it. Those could stop at 0.05 eV/Å, so either may be a shelf and no true minimum.", "top_above_the_reactants_eV": {"rev-vdW-DF2": 1.72, "r²SCAN+rVV10": 1.77, "optB88-vdW": 1.8, "RPBE": 2.11, "range": "0.39 eV, 21% of their mean size (0.08 eV without RPBE)"}, "reaction_energy_eV": {"rev-vdW-DF2": -0.28, "r²SCAN+rVV10": -0.36, "optB88-vdW": -0.21, "RPBE": -0.16, "range": "0.20 eV, 79% of their mean size (0.15 eV without RPBE)", "signs": "agree"}, "rates": {"about": "By transition-state theory, at kT/h over the highest in free energy of the top and the two sides, with no tunnelling, diffusion or count of equivalent paths. Where two fragments meet, a constant is per site, and is to be multiplied by both coverages. The adsorbate's atoms vibrate harmonically on a rigid slab, with imaginary modes and those under 50 cm⁻¹ raised to that, which understates the entropy of what is loosely bound.", "°C": [200, 300, 400], "forward": {"rev-vdW-DF2_zero_point_change_to_the_top_eV": -0.14, "rev-vdW-DF2_prefactor_over_the_top_at_300_°C_per_s": "2.6e+12", "log10_rate_constant_per_s": {"rev-vdW-DF2": [-4.4, -1.5, 0.6], "r²SCAN+rVV10": [-5.0, -1.9, 0.3], "optB88-vdW": [-5.2, -2.1, 0.1], "RPBE": [-8.6, -4.9, -2.3], "range": [4.2, 3.4, 2.9], "range_without_RPBE": [0.8, 0.6, 0.5]}}, "backward": {"rev-vdW-DF2_zero_point_change_to_the_top_eV": -0.16, "rev-vdW-DF2_prefactor_over_the_top_at_300_°C_per_s": "3.8e+12", "log10_rate_constant_per_s": {"rev-vdW-DF2": [-7.1, -3.7, -1.2], "r²SCAN+rVV10": [-8.5, -4.8, -2.2], "optB88-vdW": [-7.2, -3.7, -1.3], "RPBE": [-10.0, -6.1, -3.3], "range": [2.9, 2.4, 2.1], "range_without_RPBE": [1.4, 1.1, 1.0]}}}, "in_rev-vdW-DF2": {"apart": {"CH3CH*": "C to 2 Ir", "O*": "O to 2 Ir", "CH3C*": "C to 3 Ir", "OH*": "O to 2 Ir"}, "along_the_path": {"before": {"eV_against_the_top_on_the_structures_mesh": -0.89, "parting_C1–H2_Å": 1.1, "forming_H2–O7_Å": 2.36, "bonded": "C to 2 Ir; O to 2 Ir"}, "top": {"eV_against_the_top_on_the_structures_mesh": 0.0, "parting_C1–H2_Å": 1.36, "forming_H2–O7_Å": 1.26, "bonded": "C to 2 Ir; O to 2 Ir"}, "after": {"eV_against_the_top_on_the_structures_mesh": -1.64, "parting_C1–H2_Å": 3.27, "forming_H2–O7_Å": 0.98, "bonded": "C to 3 Ir; O to 2 Ir"}}, "at_the_top": {"bonds_to_the_slab_Å": {"C1–Ir(s)": [1.99, 2.08], "O7–Ir(s)": [1.98, 2.04]}, "own_bonds_Å": {"C1–H2": 1.36, "C1–C3": 1.51, "C3–H4": 1.1, "C3–H5": 1.1, "C3–H6": 1.1}, "bader_charge_e": -0.75, "bader_charges_e": {"C1": -0.4, "H2": 0.37, "C3": 0.02, "H4": 0.02, "H5": 0.04, "H6": 0.04, "O7": -0.83}, "work_function_eV": {"clean": 5.53, "with_it": 5.29}, "d_band_centre_of_the_bonded_atoms_when_clean_eV": -2.08, "largest_move_of_a_slab_atom_Å": 0.17, "wavenumbers_cm-1": "1586i 109 136 178 244 320 366 406 542 585 938 966 1027 1087 1233 1327 1380 1390 2874 2945 2979", "structure_Å": "C1 0.00 0.00 0.60; H2 -0.17 -1.30 0.94; C3 -0.47 0.63 1.89; H4 -0.58 1.73 1.83; H5 -1.44 0.20 2.20; H6 0.27 0.41 2.68; O7 -0.81 -2.35 1.25; Ir(s) -0.97 -0.28 -1.22; Ir(s) 1.53 0.53 -0.55; Ir(s) -2.47 -2.07 0.08; Ir(s) -0.21 -3.82 0.06"}}, "run_times": ["a search for a fragment's poses with the learned potential PET-MAD (78 atoms): 177 s on 16 vCPUs (AMD EPYC).", "a search for a step's saddles with the learned potential PET-MAD (79 atoms): 1,811 s on 16 vCPUs (AMD EPYC).", "rev-vdW-DF2 search for a saddle and its ends in our DFT code, with the learned potential PET-MAD choosing the steps (79 atoms): 750 s on 16 vCPUs (AMD EPYC).", "rev-vdW-DF2 relaxation of a slab in our DFT code (72 atoms): 37 s on 16 vCPUs (AMD EPYC).", "rev-vdW-DF2 single point on a slab in our DFT code, with a search for lower electronic states, 3 runs (72 to 79 atoms): 23 to 360 s each on 16 vCPUs (AMD EPYC).", "r²SCAN+rVV10 single point on a slab in our DFT code, with a search for lower electronic states, 2 runs (72 to 79 atoms): 120 to 393 s each on 16 vCPUs (AMD EPYC, Intel Xeon).", "optB88-vdW single point on a slab in our DFT code, with a search for lower electronic states, 2 runs (72 to 79 atoms): 48 to 239 s each on 16 vCPUs (AMD EPYC, Intel Xeon).", "RPBE single point on a slab in our DFT code, with a search for lower electronic states, 2 runs (72 to 79 atoms): 37 to 109 s each on 16 vCPUs (AMD EPYC).", "searches for saddles and their ends with a learned potential, and not DFT (79 atoms): 22 s on one shared H100.", "rev-vdW-DF2 force constants of an adsorbate by finite differences in our DFT code, 2 runs (79 atoms): 565 to 831 s each on 16 vCPUs (AMD EPYC, Intel Xeon)."]}